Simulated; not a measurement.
{"material": "amorphous Zr₀.₇Y₀.₃O₁.₈₅ on Si", "family": "amorphous insulators on silicon, germanium and other cubic channels", "design": {"channel": "Si", "host": "Zr", "guest": "Y", "share": 0.3, "nitrogen": 0}, "what": "one periodic stack of amorphous Zr₀.₇Y₀.₃O₁.₈₅ and Si(001), with two interfaces", "formula": "Y12Zr28O90Si88", "method": "A stack is periodic, with two abrupt interfaces on Si(001), and has no native oxide, interlayer, hydrogen or fixed charge. The insulator has just enough extra anions to take the electrons of the faces' cut bonds. The insulator was melted and quenched between the faces by the learned potential PET-MAD, with every mass set to 25 u, under restraints that keep the channel whole, its back bonds free of anions, the anions apart and the film unpolarised. Then r²SCAN relaxed it for up to about eight steps at one k-point, with the channel's inner planes held, and lined up the two sides by the potentials at their atoms. The insulator's edges are medians over 6 cells of the glass alone, which PET-MAD quenched and r²SCAN relaxed. They are from PBE0 with 1/ε∞ of exact exchange, in one snapshot of PET-MAD's zero-point and 300 K vibrations. The channel's edges are HSE06's at r²SCAN's lattice, with the valence edge raised as spin–orbit coupling raises r²SCAN's. The code is our DFT code, but for the channel's lattice and spin–orbit shift and the glass's ε∞, which are VASP's.", "check_against_measurements": {"summary": "This method failed its check, against internal photoemission from one group on 12 channels and photoemission from seven groups on silicon. Between channels, a change in the insulator's conduction edge over the channel's valence edge was 0.68 eV off (root mean square), where 0.5 was allowed and predicting no change gives 0.70. A change of insulator was 0.69 eV off for electrons, against 0.64, and 0.87 for holes, against 0.92. Without silica, both were about twice as far off as predicting no change. Against internal photoemission, the conduction edges of insulators other than silica lay 0.5 eV too low on silicon, on average, and 0.5 eV too high on germanium. Barriers for holes were 0.7 eV too high on average, and Al₂O₃'s and HfO₂'s on silicon 0.9 to 2.3 eV too high. Nine of the alloy channels weren't compared, SiGe among them. The channel's gap, which the barrier for electrons subtracts, is unchecked, as are the density, the permittivity and the bonds.", "properties": {}}, "caveats": ["The potential feels no long-range field, and it sets where the ions near the interface end up, and so the interface's dipole. Melting eight pairs again in r²SCAN moved their mean barriers by up to 0.7 eV, and the standard errors leave that out.", "A stack has a gap if r²SCAN gives it over 0.3 eV at its one k-point. The others are averaged in, and the mean is unsound if they are the majority.", "By our own rule, a cell is partly crystallised if its cations' strongest Bragg peak is over half a perfect crystal's. Glassy ones have 0.15 to 0.4 of it, and some lie between.", "The hybrid's gaps of these glasses can miss those of real films by about 2 eV either way. Silica's is 9.9 eV against a measured 8.9 (Afanas'ev and Stesmans, 2000)."], "why_null": "On silicon, melts by this potential put the conduction edges of Al₂O₃, AlN and ZrO₂ 0.9 to 1.7 eV below those from internal photoemission, so such melts' barriers are left null where the cations are mostly Al or mostly Zr.", "against_photoemission": "This very pair wasn't compared. In the check's ZrO₂ on Si, the insulator's conduction edge over the channel's valence edge is 0.57 eV below the median of 3 series of measurements (whose values span 1.0 eV), and the barrier for holes is 0.30 eV above the median of 3 series of measurements (whose values span 0.6 eV). This design may miss by another amount.", "this_stack": {"electron_barrier_ev": null, "hole_barrier_ev": null, "r2scan_gap_at_one_k_point_ev": 1.145}, "mean_of_all_stacks": {"electron_barrier_ev": null, "hole_barrier_ev": null, "percent_with_a_gap": 90.0}, "partly_crystallised": false, "strongest_bragg_peak_of_the_cations": 0.312, "mean_atom_of_the_channel_faces": {"bonds_to_insulator_anions": 2.0, "bonds_to_insulator_cations": 0.0, "bonds_along_the_face": 0.0, "share_with_under_four_bonds": 0.0}, "largest_force_left_ev_angstrom": 0.139, "quench_ps": 13.8, "structure_from_learned_potential": {"lattice_angstrom": [[10.88, 0.0, 0.0], [0.0, 10.88, 0.0], [0.0, 0.0, 30.845]], "sites_fractional": [["Si", 0.972, 0.9719, 0.4435], ["Si", 0.2651, 0.2501, 0.4387], ["Si", 0.0132, 0.5228, 0.4431], ["Si", 0.2253, 0.7218, 0.4384], ["Si", 0.5033, 0.0269, 0.4441], ["Si", 0.7288, 0.2145, 0.4459], ["Si", 0.4653, 0.461, 0.4424], ["Si", 0.763, 0.7668, 0.4424], ["Si", 0.1175, 0.37, 0.4005], ["Si", 0.3788, 0.1262, 0.3925], ["Si", 0.1217, 0.8734, 0.3981], ["Si", 0.3703, 0.6127, 0.3974], ["Si", 0.6257, 0.3674, 0.4016], ["Si", 0.8686, 0.1155, 0.3987], ["Si", 0.6147, 0.8755, 0.4014], ["Si", 0.8723, 0.6265, 0.3977], ["Si", 0.9948, 0.246, 0.355], ["Si", 0.2482, 0.9978, 0.353], ["Si", 0.9974, 0.7495, 0.3528], ["Si", 0.2426, 0.4927, 0.3532], ["Si", 0.5051, 0.2527, 0.3518], ["Si", 0.7429, 0.994, 0.3538], ["Si", 0.4965, 0.7468, 0.3551], ["Si", 0.7474, 0.4968, 0.3552], ["Si", 0.125, 0.125, 0.3086], ["Si", 0.375, 0.375, 0.3086], ["Si", 0.125, 0.625, 0.3086], ["Si", 0.375, 0.875, 0.3086], ["Si", 0.625, 0.125, 0.3086], ["Si", 0.875, 0.375, 0.3086], ["Si", 0.625, 0.625, 0.3086], ["Si", 0.875, 0.875, 0.3086], ["Si", 0.0, 0.0, 0.2645], ["Si", 0.25, 0.25, 0.2645], ["Si", 0.0, 0.5, 0.2645], ["Si", 0.25, 0.75, 0.2645], ["Si", 0.5, 0.0, 0.2645], ["Si", 0.75, 0.25, 0.2645], ["Si", 0.5, 0.5, 0.2645], ["Si", 0.75, 0.75, 0.2645], ["Si", 0.125, 0.375, 0.2205], ["Si", 0.375, 0.125, 0.2205], ["Si", 0.125, 0.875, 0.2205], ["Si", 0.375, 0.625, 0.2205], ["Si", 0.625, 0.375, 0.2205], ["Si", 0.875, 0.125, 0.2205], ["Si", 0.625, 0.875, 0.2205], ["Si", 0.875, 0.625, 0.2205], ["Si", 0.0, 0.25, 0.1764], ["Si", 0.25, 0.0, 0.1764], ["Si", 0.0, 0.75, 0.1764], ["Si", 0.25, 0.5, 0.1764], ["Si", 0.5, 0.25, 0.1764], ["Si", 0.75, 0.0, 0.1764], ["Si", 0.5, 0.75, 0.1764], ["Si", 0.75, 0.5, 0.1764], ["Si", 0.125, 0.125, 0.1323], ["Si", 0.375, 0.375, 0.1323], ["Si", 0.125, 0.625, 0.1323], ["Si", 0.375, 0.875, 0.1323], ["Si", 0.625, 0.125, 0.1323], ["Si", 0.875, 0.375, 0.1323], ["Si", 0.625, 0.625, 0.1323], ["Si", 0.875, 0.875, 0.1323], ["Si", 0.0007, 0.002, 0.0874], ["Si", 0.2497, 0.2526, 0.0879], ["Si", 0.9968, 0.5048, 0.0867], ["Si", 0.2473, 0.7562, 0.087], ["Si", 0.4979, 0.0042, 0.085], ["Si", 0.7489, 0.2544, 0.0859], ["Si", 0.5053, 0.5004, 0.0892], ["Si", 0.7439, 0.758, 0.0868], ["Si", 0.1266, 0.3801, 0.044], ["Si", 0.3789, 0.1398, 0.0405], ["Si", 0.1348, 0.8916, 0.04], ["Si", 0.3817, 0.6295, 0.0478], ["Si", 0.638, 0.3966, 0.0408], ["Si", 0.8747, 0.1261, 0.0428], ["Si", 0.6221, 0.8841, 0.0382], ["Si", 0.8758, 0.6396, 0.0432], ["Si", 0.0141, 0.2412, 0.0013], ["Si", 0.2349, 0.047, 0.9921], ["Si", 0.9853, 0.7834, 0.0006], ["Si", 0.2777, 0.4894, 0.0049], ["Si", 0.4937, 0.2896, 0.0004], ["Si", 0.773, 0.9893, 0.9934], ["Si", 0.5062, 0.7357, 0.998], ["Si", 0.7385, 0.5512, 0.9919], ["O", 0.0212, 0.0197, 0.4918], ["Y", 0.0962, 0.5095, 0.854], ["Zr", 0.6083, 0.6184, 0.5295], ["O", 0.7923, 0.2267, 0.5806], ["O", 0.617, 0.6414, 0.981], ["O", 0.6648, 0.6728, 0.5937], ["O", 0.1191, 0.8129, 0.6765], ["O", 0.3258, 0.3659, 0.701], ["O", 0.942, 0.4805, 0.4869], ["O", 0.7099, 0.9935, 0.8253], ["O", 0.1719, 0.1317, 0.8541], ["O", 0.6268, 0.3559, 0.8467], ["O", 0.3986, 0.5468, 0.7982], ["O", 0.6997, 0.0521, 0.6343], ["O", 0.8023, 0.8385, 0.7519], ["O", 0.9323, 0.006, 0.6978], ["O", 0.5025, 0.5232, 0.9008], ["O", 0.7084, 0.7094, 0.4872], ["Y", 0.2272, 0.7473, 0.9231], ["O", 0.2209, 0.1528, 0.4754], ["Zr", 0.6, 0.2231, 0.8955], ["O", 0.4898, 0.9914, 0.6046], ["O", 0.4891, 0.2383, 0.594], ["O", 0.878, 0.8813, 0.9855], ["Zr", 0.5747, 0.029, 0.6868], ["O", 0.5157, 0.5159, 0.4875], ["Y", 0.5086, 0.7886, 0.6132], ["Zr", 0.8641, 0.3848, 0.5344], ["Y", 0.8909, 0.6832, 0.9022], ["O", 0.1676, 0.5395, 0.5585], ["O", 0.87, 0.8668, 0.4554], ["O", 0.9205, 0.4637, 0.5932], ["Zr", 0.2578, 0.6939, 0.5454], ["Zr", 0.6397, 0.1143, 0.5793], ["Y", 0.296, 0.7274, 0.8168], ["O", 0.2484, 0.0441, 0.5647], ["O", 0.1201, 0.1429, 0.9801], ["Zr", 0.1159, 0.2043, 0.7964], ["O", 0.6081, 0.8478, 0.6809], ["O", 0.1563, 0.5706, 0.7925], ["O", 0.8268, 0.3918, 0.6861], ["Zr", 0.4984, 0.7404, 0.7223], ["O", 0.0384, 0.7308, 0.9548], ["O", 0.403, 0.2568, 0.892], ["O", 0.6574, 0.6379, 0.8417], ["Zr", 0.2075, 0.9333, 0.7196], ["O", 0.0814, 0.722, 0.8691], ["O", 0.8047, 0.2459, 0.491], ["Zr", 0.7521, 0.5263, 0.6215], ["O", 0.1674, 0.8626, 0.7796], ["O", 0.4495, 0.7032, 0.5484], ["O", 0.887, 0.8272, 0.8434], ["O", 0.8638, 0.628, 0.6579], ["Zr", 0.9759, 0.4936, 0.6979], ["O", 0.3619, 0.357, 0.4558], ["Y", 0.9072, 0.7977, 0.6961], ["O", 0.4463, 0.8171, 0.7794], ["O", 0.3788, 0.3845, 0.9821], ["Zr", 0.789, 0.9698, 0.8843], ["O", 0.2469, 0.5572, 0.9593], ["Zr", 0.44, 0.3715, 0.6434], ["Zr", 0.3378, 0.439, 0.9113], ["Y", 0.414, 0.1923, 0.757], ["O", 0.0073, 0.314, 0.8339], ["O", 0.9509, 0.2951, 0.9588], ["O", 0.6147, 0.63, 0.7532], ["Zr", 0.2684, 0.64, 0.6586], ["O", 0.8126, 0.2401, 0.7803], ["O", 0.3456, 0.5066, 0.6204], ["Zr", 0.2344, 0.9836, 0.5036], ["O", 0.6095, 0.4337, 0.6497], ["O", 0.4715, 0.8081, 0.8612], ["O", 0.5358, 0.0548, 0.8812], ["O", 0.5646, 0.0378, 0.7532], ["Zr", 0.0628, 0.9099, 0.8405], ["O", 0.9713, 0.0096, 0.8897], ["Zr", 0.1016, 0.4014, 0.5958], ["O", 0.964, 0.0312, 0.5965], ["Zr", 0.5668, 0.6963, 0.8988], ["O", 0.2092, 0.1248, 0.7385], ["O", 0.288, 0.0126, 0.9443], ["O", 0.0926, 0.3616, 0.7336], ["O", 0.7389, 0.0392, 0.9454], ["O", 0.8024, 0.5444, 0.9453], ["O", 0.3053, 0.6407, 0.7235], ["Y", 0.8113, 0.6766, 0.792], ["O", 0.2395, 0.8959, 0.8684], ["Y", 0.0217, 0.2123, 0.9011], ["O", 0.7068, 0.4716, 0.5532], ["O", 0.8933, 0.5292, 0.8533], ["Y", 0.1256, 0.9167, 0.6102], ["O", 0.7591, 0.4654, 0.782], ["O", 0.5434, 0.3503, 0.7564], ["O", 0.2789, 0.5945, 0.8775], ["Zr", 0.9085, 0.1024, 0.5416], ["O", 0.7444, 0.0223, 0.5383], ["O", 0.1687, 0.3694, 0.8987], ["Zr", 0.3357, 0.0751, 0.881], ["O", 0.0179, 0.2786, 0.5508], ["O", 0.2823, 0.7657, 0.6085], ["Y", 0.8727, 0.1488, 0.6525], ["Zr", 0.1805, 0.2456, 0.6846], ["O", 0.5711, 0.2498, 0.9579], ["O", 0.9489, 0.6295, 0.7382], ["Zr", 0.3513, 0.1141, 0.6129], ["Zr", 0.5292, 0.9483, 0.8163], ["O", 0.0032, 0.0522, 0.7957], ["O", 0.2759, 0.3097, 0.7927], ["O", 0.1165, 0.5207, 0.655], ["O", 0.2795, 0.7855, 0.4826], ["O", 0.3769, 0.9094, 0.7025], ["Zr", 0.8174, 0.3552, 0.8343], ["O", 0.4164, 0.9922, 0.4855], ["O", 0.4554, 0.6689, 0.6636], ["O", 0.2555, 0.282, 0.6217], ["O", 0.0304, 0.2842, 0.6507], ["O", 0.4374, 0.7625, 0.9517], ["Zr", 0.268, 0.4727, 0.758], ["Zr", 0.5732, 0.5069, 0.8058], ["O", 0.1442, 0.8403, 0.5441], ["O", 0.6131, 0.1232, 0.4598], ["O", 0.7246, 0.8038, 0.9077], ["O", 0.4401, 0.1624, 0.6772], ["O", 0.7183, 0.1589, 0.7058], ["O", 0.1231, 0.6215, 0.4571], ["Zr", 0.7156, 0.3298, 0.7345], ["Y", 0.8188, 0.0365, 0.7625], ["O", 0.7951, 0.2105, 0.8795], ["O", 0.3904, 0.0697, 0.8151], ["O", 0.2076, 0.0588, 0.6556]]}, "structure_after_r2scan": {"lattice_angstrom": [[10.88, 0.0, 0.0], [0.0, 10.88, 0.0], [0.0, 0.0, 30.845]], "sites_fractional": [["Si", 0.977, 0.9718, 0.4445], ["Si", 0.2692, 0.2486, 0.4391], ["Si", 0.0199, 0.5242, 0.4402], ["Si", 0.2309, 0.7226, 0.4375], ["Si", 0.5092, 0.0263, 0.4434], ["Si", 0.7338, 0.2135, 0.4472], ["Si", 0.4681, 0.4587, 0.4412], ["Si", 0.7679, 0.7686, 0.4416], ["Si", 0.1217, 0.3679, 0.4004], ["Si", 0.382, 0.1258, 0.3927], ["Si", 0.1255, 0.8749, 0.3983], ["Si", 0.3743, 0.6122, 0.3968], ["Si", 0.6301, 0.3661, 0.402], ["Si", 0.873, 0.1157, 0.3997], ["Si", 0.6186, 0.8755, 0.4013], ["Si", 0.8749, 0.6274, 0.3971], ["Si", 0.9962, 0.2466, 0.3548], ["Si", 0.2502, 0.9992, 0.3528], ["Si", 0.9994, 0.7513, 0.3525], ["Si", 0.2444, 0.493, 0.3529], ["Si", 0.5069, 0.2532, 0.3518], ["Si", 0.7454, 0.9958, 0.3539], ["Si", 0.4986, 0.7476, 0.3547], ["Si", 0.7484, 0.4973, 0.3548], ["Si", 0.125, 0.125, 0.3086], ["Si", 0.375, 0.375, 0.3086], ["Si", 0.125, 0.625, 0.3086], ["Si", 0.375, 0.875, 0.3086], ["Si", 0.625, 0.125, 0.3086], ["Si", 0.875, 0.375, 0.3086], ["Si", 0.625, 0.625, 0.3086], ["Si", 0.875, 0.875, 0.3086], ["Si", 0.0, 0.0, 0.2645], ["Si", 0.25, 0.25, 0.2645], ["Si", 0.0, 0.5, 0.2645], ["Si", 0.25, 0.75, 0.2645], ["Si", 0.5, 0.0, 0.2645], ["Si", 0.75, 0.25, 0.2645], ["Si", 0.5, 0.5, 0.2645], ["Si", 0.75, 0.75, 0.2645], ["Si", 0.125, 0.375, 0.2205], ["Si", 0.375, 0.125, 0.2205], ["Si", 0.125, 0.875, 0.2205], ["Si", 0.375, 0.625, 0.2205], ["Si", 0.625, 0.375, 0.2205], ["Si", 0.875, 0.125, 0.2205], ["Si", 0.625, 0.875, 0.2205], ["Si", 0.875, 0.625, 0.2205], ["Si", 0.0, 0.25, 0.1764], ["Si", 0.25, 0.0, 0.1764], ["Si", 0.0, 0.75, 0.1764], ["Si", 0.25, 0.5, 0.1764], ["Si", 0.5, 0.25, 0.1764], ["Si", 0.75, 0.0, 0.1764], ["Si", 0.5, 0.75, 0.1764], ["Si", 0.75, 0.5, 0.1764], ["Si", 0.125, 0.125, 0.1323], ["Si", 0.375, 0.375, 0.1323], ["Si", 0.125, 0.625, 0.1323], ["Si", 0.375, 0.875, 0.1323], ["Si", 0.625, 0.125, 0.1323], ["Si", 0.875, 0.375, 0.1323], ["Si", 0.625, 0.625, 0.1323], ["Si", 0.875, 0.875, 0.1323], ["Si", 0.9996, 0.001, 0.0871], ["Si", 0.2498, 0.2504, 0.0883], ["Si", 0.9972, 0.5031, 0.0868], ["Si", 0.2472, 0.7541, 0.0872], ["Si", 0.4982, 0.0008, 0.0855], ["Si", 0.7501, 0.2521, 0.0866], ["Si", 0.5048, 0.5, 0.0898], ["Si", 0.7436, 0.7558, 0.0868], ["Si", 0.1245, 0.3744, 0.044], ["Si", 0.3752, 0.1315, 0.0415], ["Si", 0.1307, 0.8844, 0.0402], ["Si", 0.3778, 0.6245, 0.0477], ["Si", 0.6361, 0.3912, 0.0427], ["Si", 0.8709, 0.1227, 0.0422], ["Si", 0.6182, 0.8779, 0.0377], ["Si", 0.8725, 0.6342, 0.0433], ["Si", 0.0132, 0.2346, 0.0011], ["Si", 0.2318, 0.0353, 0.9938], ["Si", 0.9801, 0.7775, 0.0006], ["Si", 0.279, 0.4781, 0.0057], ["Si", 0.4942, 0.2787, 0.0039], ["Si", 0.7684, 0.9827, 0.9936], ["Si", 0.5029, 0.7266, 0.9975], ["Si", 0.7333, 0.5409, 0.994], ["O", 0.0253, 0.0198, 0.493], ["Y", 0.1004, 0.4801, 0.8567], ["Zr", 0.6123, 0.6161, 0.5273], ["O", 0.7999, 0.2197, 0.5881], ["O", 0.6122, 0.63, 0.981], ["O", 0.6634, 0.663, 0.5933], ["O", 0.0967, 0.7843, 0.6705], ["O", 0.3395, 0.3383, 0.7017], ["O", 0.9493, 0.4815, 0.4841], ["O", 0.7144, 0.9629, 0.8254], ["O", 0.1825, 0.1053, 0.8588], ["O", 0.6381, 0.3216, 0.8548], ["O", 0.4053, 0.5165, 0.8013], ["O", 0.7207, 0.0289, 0.6373], ["O", 0.7967, 0.8128, 0.7484], ["O", 0.9728, 0.9785, 0.7035], ["O", 0.5056, 0.5005, 0.8935], ["O", 0.7102, 0.7124, 0.4863], ["Y", 0.2228, 0.7223, 0.924], ["O", 0.2273, 0.1529, 0.477], ["Zr", 0.6149, 0.1861, 0.9028], ["O", 0.5057, 0.9753, 0.6097], ["O", 0.4952, 0.2264, 0.6001], ["O", 0.8759, 0.8783, 0.9846], ["Zr", 0.5937, 0.0034, 0.6881], ["O", 0.5188, 0.5153, 0.4861], ["Y", 0.4999, 0.7665, 0.6154], ["Zr", 0.8825, 0.3868, 0.5323], ["Y", 0.8876, 0.6542, 0.9024], ["O", 0.1562, 0.538, 0.5535], ["O", 0.8746, 0.867, 0.4562], ["O", 0.929, 0.4602, 0.5926], ["Zr", 0.2576, 0.6879, 0.5442], ["Zr", 0.6524, 0.1062, 0.5843], ["Y", 0.2996, 0.6989, 0.8172], ["O", 0.268, 0.0317, 0.5662], ["O", 0.1178, 0.1321, 0.9804], ["Zr", 0.129, 0.1725, 0.8015], ["O", 0.583, 0.8198, 0.6841], ["O", 0.162, 0.5421, 0.7955], ["O", 0.8296, 0.3458, 0.692], ["Zr", 0.4899, 0.6948, 0.7241], ["O", 0.032, 0.7174, 0.9557], ["O", 0.4139, 0.2265, 0.8968], ["O", 0.6705, 0.6116, 0.8452], ["Zr", 0.1686, 0.913, 0.72], ["O", 0.0767, 0.6889, 0.8716], ["O", 0.8091, 0.2454, 0.4928], ["Zr", 0.7475, 0.5098, 0.6163], ["O", 0.1557, 0.8287, 0.7796], ["O", 0.449, 0.6896, 0.549], ["O", 0.8876, 0.7972, 0.8411], ["O", 0.8486, 0.5919, 0.6612], ["Zr", 0.9726, 0.462, 0.6981], ["O", 0.3649, 0.3563, 0.4563], ["Y", 0.9012, 0.7608, 0.6936], ["O", 0.4432, 0.7942, 0.7765], ["O", 0.383, 0.3743, 0.9837], ["Zr", 0.7929, 0.9464, 0.8845], ["O", 0.2473, 0.5379, 0.9588], ["Zr", 0.4265, 0.3836, 0.6417], ["Zr", 0.3438, 0.4153, 0.9126], ["Y", 0.4185, 0.1598, 0.7572], ["O", 0.0169, 0.2817, 0.8373], ["O", 0.9537, 0.2834, 0.957], ["O", 0.6134, 0.5992, 0.7576], ["Zr", 0.2525, 0.6515, 0.6641], ["O", 0.8214, 0.2053, 0.7863], ["O", 0.3031, 0.4957, 0.6175], ["Zr", 0.2435, 0.9826, 0.5042], ["O", 0.6058, 0.4223, 0.6431], ["O", 0.4782, 0.7789, 0.8587], ["O", 0.5437, 0.0245, 0.8826], ["O", 0.5645, 0.0105, 0.7544], ["Zr", 0.0643, 0.8725, 0.8416], ["O", 0.9757, 0.9753, 0.8911], ["Zr", 0.1182, 0.411, 0.5986], ["O", 0.9734, 0.0286, 0.5982], ["Zr", 0.5694, 0.6752, 0.8997], ["O", 0.2102, 0.0998, 0.7403], ["O", 0.2853, 0.9961, 0.9461], ["O", 0.104, 0.3466, 0.7338], ["O", 0.7301, 0.0288, 0.9448], ["O", 0.7934, 0.5261, 0.9469], ["O", 0.3106, 0.5994, 0.7258], ["Y", 0.8049, 0.6508, 0.7905], ["O", 0.2409, 0.8599, 0.8685], ["Y", 0.0319, 0.1793, 0.9048], ["O", 0.7177, 0.4695, 0.5484], ["O", 0.8987, 0.4913, 0.8587], ["Y", 0.1305, 0.9085, 0.6092], ["O", 0.7598, 0.4321, 0.7877], ["O", 0.55, 0.3141, 0.7635], ["O", 0.2802, 0.5696, 0.8784], ["Zr", 0.9182, 0.1048, 0.5438], ["O", 0.7522, 0.025, 0.5403], ["O", 0.1807, 0.3407, 0.9005], ["Zr", 0.3479, 0.0524, 0.8843], ["O", 0.0241, 0.2734, 0.5509], ["O", 0.2829, 0.7559, 0.6079], ["Y", 0.8848, 0.1374, 0.656], ["Zr", 0.1871, 0.2256, 0.6857], ["O", 0.5754, 0.2331, 0.963], ["O", 0.946, 0.6012, 0.7382], ["Zr", 0.3657, 0.0976, 0.6172], ["Zr", 0.5323, 0.9214, 0.8152], ["O", 0.0143, 0.0227, 0.7993], ["O", 0.2834, 0.2797, 0.7947], ["O", 0.1054, 0.522, 0.6568], ["O", 0.2847, 0.7831, 0.4824], ["O", 0.3152, 0.8249, 0.6971], ["Zr", 0.8259, 0.3222, 0.8394], ["O", 0.4225, 0.9883, 0.4846], ["O", 0.4481, 0.6243, 0.6619], ["O", 0.2665, 0.2667, 0.6246], ["O", 0.0393, 0.2799, 0.6531], ["O", 0.436, 0.7471, 0.9502], ["Zr", 0.2712, 0.4422, 0.7603], ["Zr", 0.5758, 0.4729, 0.8155], ["O", 0.1475, 0.8369, 0.5435], ["O", 0.6173, 0.123, 0.4603], ["O", 0.7263, 0.784, 0.9088], ["O", 0.4467, 0.1131, 0.6833], ["O", 0.7399, 0.1189, 0.7118], ["O", 0.1284, 0.6221, 0.4555], ["Zr", 0.7219, 0.2927, 0.7421], ["Y", 0.8352, 0.0037, 0.766], ["O", 0.807, 0.1705, 0.8819], ["O", 0.3934, 0.0414, 0.8172], ["O", 0.2104, 0.0448, 0.6565]]}, "definitions": "The barrier for holes is the channel's valence edge less the insulator's, and that for electrons is the insulator's conduction edge less the channel's. By our own rule, the glass's valence edge passes over one filled level for every 20 anions, which in oxides usually puts it 0.2 to 0.7 eV under the highest, and with nitrogen can put it further. Its conduction edge passes over up to as many empty levels that are spread over fewer than ten atoms.", "run_times": ["r²SCAN and HSE06 on the channel's crystal in our DFT code (8 atoms): 26 s on 16 vCPUs (Intel Xeon).", "melt, quench and vibrations of the glass with PET-MAD, 6 runs (97 atoms): 1,928 to 1,986 s each on 4 vCPUs (AMD EPYC).", "r²SCAN relaxation of the glass in our DFT code, 6 runs (97 atoms): 87 to 364 s each on 16 vCPUs (AMD EPYC, Intel Xeon).", "levels of the glass in our DFT code, once with HSE06 and twice with dielectric-dependent PBE0, 6 runs (97 atoms): 186 to 723 s each on 16 vCPUs (AMD EPYC, Intel Xeon).", "melt and quench of the insulator on the channel with PET-MAD, 10 runs (218 atoms): 582 to 1,185 s each on 16 vCPUs (AMD EPYC, Intel Xeon).", "r²SCAN relaxation of the stack in our DFT code, 10 runs (218 atoms): 94 to 195 s each on 16 vCPUs (AMD EPYC, Intel Xeon)."]}